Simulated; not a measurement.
{"formula": "VO3", "space_group": "C2/m", "property": "vacancy", "of": {"defect": "O vacancy", "site": ["O", "4i", 0.4518, 0, 0.4746], "charge": 0}, "method": {"name": "r²SCAN+rVV10 supercell, relaxed in a fixed cell", "program": "dft", "known_error": "In 25 pure metals the vacancy's energy was 0.3 eV from the measured one on average and up to 1.1 eV off, and O's in twelve oxides 0.8 eV and up to 1.9; no alloy or metallic compound was checked, and of magnetic compounds only two oxides, whose O vacancies were 0.3 and 0.9 eV too high."}, "notes": ["It is in an antiferromagnetic supercell of 96 atoms that repeats every 10.7 Å.", "Only the neutral defect was calculated, though in a crystal with a gap a charged one may cost less.", "An element's sites are numbered in the order in which the structure lists them.", "The remaining notes are on the crystal's structure and ground state.", "Where the moments lie on non-metals, the gap in r²SCAN+rVV10 can be far narrower than a hybrid functional's.", "r²SCAN+rVV10 can choose the wrong magnetic order, or give one to a crystal that really has none."], "caution": "Some of these results are doubtful; see the notes after them.", "values": {"formation_energy_with_its_atom_put_in_its_element_eV": 1.87, "element_as": "O₂ molecules", "change_of_net_moment_muB": 2.0}, "structure": {"cell": {"a": 11.617, "b": 3.59, "c": 10.472, "beta": 94.16}, "sites": [["V", "4i", 0.0751, 0, 0.1486], ["V", "4i", 0.2161, 0, 0.8491], ["O", "4i", 0.0728, 0, 0.2972], ["O", "4i", 0.0744, 0, 0.9096], ["O", "4i", 0.1948, 0, 0.7008], ["O", "4i", 0.2468, 0, 0.1103], ["O", "4i", 0.3879, 0, 0.8819], ["O", "4i", 0.4518, 0, 0.4746]], "relaxed_in": "r²SCAN+rVV10", "starting_structure": "a calculated one from the Alexandria database"}, "ground_state": {"method": "r²SCAN+rVV10", "program": "dft", "energy_above_hull_meV_per_atom": 48, "magnetic_order": "antiferromagnetic"}, "notes_on_the_results": {"notes": ["Of the sites that DFT relaxed, the cheapest is O6.", "The atom was taken from O3, but on relaxing, a neighbour on O6 moves into its place.", "The crystal's gap in r²SCAN+rVV10 is 0.46 eV, and the vacancy leaves no level deep in it, and no free electrons or holes. Its filled levels lie in the valence band or near it, so any electrons that it frees lie that low, which doesn't rule out a deep donor.", "A learned potential (PET-OMat) gave DFT its first guesses. It also pushed the atoms around this vacancy to look for other minima, and the lowest that it reached in that way led DFT to a higher form. Also relaxed: O2 from its first guess, whose vacancy moves to a neighbouring O1 site, 0.14 eV higher; O5, whose vacancy moves to a neighbouring O1 site, 0.17 eV higher; O2 from the undistorted crystal, whose vacancy moves to a neighbouring O1 site, 0.24 eV higher; O3 from a pushed guess, whose vacancy moves to a neighbouring O6 site, 0.56 eV higher; O3 from the undistorted crystal, 0.83 eV higher; O4 from the undistorted crystal, 2.65 eV higher. O1 doesn't count, since on relaxing a neighbour moves into the vacancy.", "The crystal lies above a mixture that has elemental O, so O's chemical potential in it may be above the element's, which would raise the energy by as much.", "The remaining notes are on the crystal's structure and ground state.", "Learned potentials relaxed some other structures of this formula and put them higher, and DFT didn't calculate them, so one may still be lower."]}, "run_times": {"this_property": ["The learned potential PET-OMat, relaxations of a supercell with a vacancy (95 atoms, 6 defect positions): 12 min on 16 vCPUs (AMD EPYC).", "r²SCAN+rVV10 relaxation in a fixed cell, 12 runs (12 k-points, spin-polarised): from 4.7 min (96 atoms, 6 steps) to 31 min (95 atoms, 37 steps) on 16 vCPUs (Intel Xeon), summing to 2.7 h.", "r²SCAN+rVV10 single point, 22 runs (spin-polarised): from 44 s (32 atoms, 36 k-points) to 11 min (95 atoms, 36 k-points) on 16 vCPUs, summing to 75 min.", "Together these used 66 vCPU-hours.", "Its runs, timed or not, include those on the perfect crystal, but not any shared ones behind its element's energy."]}}